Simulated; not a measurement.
{"step": "H in the O vacancy + H on a nearby anion → the vacancy + H₂, in a cell of charge +2", "site": "a vacancy of O", "place": "0.8 Å into the amorphous HfO₂ from interface 1, the Ga face, (0001), of GaN under HfO₂", "stack": "HfO₂ on GaN(0001)", "series": ["the reactions of one O vacancy (at O163, a vacancy of O) in a stack of HfO₂ on GaN(0001), by the reagent"], "model": "The clean cell has 263 atoms and is 11.5 × 11.5 Å in the plane. It repeats 13 Å of GaN and 10 Å of amorphous HfO₂, with no vacuum. The cell is a periodic stack of 13 Å of GaN(0001), at its own r²SCAN lattice in the plane, and 10 Å of amorphous HfO₂, of about 9.7 g/cm³. The channel's two faces have 14 Ga–O, 12 N–Hf, 3 N–H and 1 Ga–H bonds. The film has just enough oxygen to close every shell. The learned potentials NEP89 and PET-MAD melted the film and cooled it over about 110 ps, with restraints that kept the faces' chosen bonds, the layers and a small dipole, and kept it from crystallising. It was chosen from several such quenches for a clean gap and a weak field in the channel, in r²SCAN. r²SCAN made and undid 12 defects in it, to let it settle, and relaxed its atoms and its period. A real interface has many local structures, and this is only one model.", "method": "Plane-wave PAW DFT in our DFT code, with waves that fade out about a cutoff of 510 eV and end at 561, the one k-point (¼, ¼, ¼) and 0.01 eV of Gaussian smearing. A model of springs sketched routes for this step, with its possible partners and the sides from which they meet. A learned potential followed those, and proposed 4 routes. The meta-GGA r²SCAN took a single point at each one's top, and relaxed the ends of the lowest 3, with all atoms free in a fixed lattice. It ran a climbing-image nudged elastic band of five inner images on 1 of them. The screened hybrid HSE06 then relaxed that route's ends and band again. The values in the double range-separated hybrid HISS are single points on HSE06's structures. A charge's periodic images are removed by this study's own solution of Komsa and Pasquarello's model for layered dielectrics. A band edge is the bulk's in the same functional, lined up by the potential in its layer. Every functional's start, top and end were solved with a search for lower electronic states. This is one step at one site of one model, and another mechanism can be lower. The energies have no vibrations, tunnelling or temperature.", "known_errors": "Against 10 measured activation energies of H₂'s reaction with dangling bonds and of the H's loss, with zero-point terms, HSE06 was 0.35 eV off on average (16% of their size). That missed our marks, but beat predicting no change between like cases. The others' mean misses were: HISS 0.36 eV (17%), r²SCAN 0.39 eV (18%). At the Si and Ge of a channel, its barriers counted from H₂ in the gas were on average 0.33 eV too low (21%), and its energies to free an H atom 0.48 eV too high (18%). Some of the measured barriers count from H₂ dissolved in the oxide, which could move that first error by 0.1 eV (6%) either way. Those are all in Si, SiGe, SiC or SiO₂, and no other material's, passivant's or step's energy was checked. In 124 cases, VASP's r²SCAN barrier on the same structures differed by 0.01 eV on average (0.9%).", "notes": ["In HSE06 and r²SCAN an atom over 5 Å away moves by over 0.4 Å between the ends, so the energies may include a change in the stack itself.", "In r²SCAN another route's start, with the reactants placed otherwise, lies 0.86 eV under this one's, so the barrier from there is that much higher.", "The two paths differ in whether O248–Hf261 and Hf201–O229 change, so some of the functionals' spread may come from that."], "conventions": "The reaction energy is the end's less the start's. Each is this route's own local minimum, with the reactants or the products side by side, and their lowest form can lie well under it. Atoms keep their numbers in the clean stack, but for added ones and the site's own H, which follow those, and z runs across the layers. Each near atom is given in one periodic image, so a bond may cross the cell's edge. An IAO charge is an atom's charge in our DFT code's intrinsic atomic orbitals. This thin cell's gap is wider than the bulk's, so it can hold a carrier on atoms that it would leave in a thick layer.", "bonds_in_HSE06": {"broken": ["Ga148–H264", "Hf178–O186", "Hf181–O219", "Hf181–O229", "Hf224–H264", "O240–Hf263", "O247–H265", "O248–Hf261"], "formed": ["Hf181–O205", "Hf184–O186", "Hf201–O229", "Hf214–O237", "H264–H265"]}, "barrier_eV": {"HSE06": 1.37, "HISS": 1.48, "r²SCAN": 1.24}, "reverse_barrier_eV": {"HSE06": 0.3, "HISS": 0.43, "r²SCAN": 0.28}, "agreement_of_the_functionals": {"spread_of_the_barrier": "0.24 eV, or 18% of HSE06's barrier", "all_give_the_reaction_energy_one_sign": true}, "paths": {"HSE06": {"distance_along_it_angstrom": [0.0, 0.53, 1.04, 1.51, 2.34, 3.09, 3.88], "uncorrected_energy_eV": [0.0, 0.07, 0.57, 1.37, 1.25, 1.16, 1.12], "lengths_angstrom": {"Ga148–H264": [1.76, 1.77, 2.03, 2.28, 2.32, 2.35, 2.41], "Hf178–O186": [2.61, 2.64, 2.66, 2.66, 2.84, 3.07, 3.1], "Hf181–O205": [2.93, 2.91, 2.89, 2.88, 2.63, 2.26, 2.19], "Hf181–O219": [2.49, 2.44, 2.47, 2.51, 2.75, 3.15, 3.32], "Hf181–O229": [2.28, 2.38, 2.47, 2.52, 2.69, 3.02, 3.17], "Hf184–O186": [3.06, 3.01, 2.99, 2.98, 2.86, 2.7, 2.71], "Hf201–O229": [2.84, 2.69, 2.6, 2.55, 2.45, 2.33, 2.31], "Hf214–O237": [3.18, 3.15, 3.15, 3.15, 3.09, 2.95, 2.53], "Hf223–H264": [2.23, 2.26, 2.31, 2.4, 2.47, 2.44, 2.43], "Hf224–H264": [2.2, 2.31, 2.45, 2.49, 2.9, 2.87, 2.83], "O240–Hf263": [2.65, 2.75, 2.76, 2.76, 2.89, 3.05, 3.21], "O247–H265": [0.97, 0.97, 1.01, 1.5, 2.17, 2.53, 2.72], "O248–Hf261": [2.25, 2.26, 2.27, 2.27, 2.33, 2.51, 2.89], "H264–H265": [2.13, 1.85, 1.35, 0.87, 0.76, 0.76, 0.77]}}, "r²SCAN": {"distance_along_it_angstrom": [0.0, 0.46, 1.02, 1.52, 2.28, 3.05, 3.74], "uncorrected_energy_eV": [0.0, 0.04, 0.47, 1.24, 1.13, 1.04, 1.02], "lengths_angstrom": {"Ga148–H264": [1.74, 1.75, 1.95, 2.24, 2.29, 2.34, 2.39], "Hf178–O186": [2.63, 2.66, 2.68, 2.69, 2.84, 3.07, 3.11], "Hf181–O205": [2.9, 2.88, 2.86, 2.84, 2.62, 2.27, 2.19], "Hf181–O219": [2.49, 2.45, 2.47, 2.51, 2.72, 3.11, 3.29], "Hf181–O229": [2.3, 2.37, 2.47, 2.53, 2.67, 2.96, 3.11], "Hf184–O186": [3.04, 2.99, 2.96, 2.95, 2.85, 2.69, 2.69], "Hf214–O237": [3.17, 3.13, 3.13, 3.13, 3.07, 2.95, 2.56], "Hf223–H264": [2.23, 2.26, 2.33, 2.41, 2.46, 2.44, 2.43], "Hf224–H264": [2.21, 2.28, 2.46, 2.49, 2.84, 2.81, 2.81], "O240–Hf263": [2.6, 2.68, 2.69, 2.69, 2.8, 2.97, 3.14], "O247–H265": [0.97, 0.97, 1.01, 1.51, 2.15, 2.59, 2.73], "H264–H265": [2.13, 1.94, 1.4, 0.87, 0.77, 0.77, 0.77]}}}, "hydrogen's_vibrations_in_r²SCAN": {"moving_atoms_with_all_others_held": ["H264", "H265"], "harmonic_modes_per_cm": {"start": [655, 716, 849, 1050, 1452, 3521], "top": ["183i", 515, 670, 1135, 1318, 2385], "end": [324, 491, 508, 585, 691, 3875]}, "zero_point_energy_to_add_eV": {"barrier": {"H": -0.138, "D": -0.097}, "reverse_barrier": {"H": -0.028, "D": -0.02}, "reaction_energy": {"H": -0.11, "D": -0.078}}}, "rates": {"about": "Estimates as (kT/h) exp(−barrier/kT), with any zero-point term above, and with no entropy or tunnelling. They are for atoms that already lie as at that end, so the supply of a reactant isn't in them. A barrier under 0.15 eV has none, nor has a path with no top between its ends, or an end that is held or that lies over a dip. The isotope ratio is from the harmonic partition functions of the modes above. An error of 0.1 eV is a factor of 18 at 125 °C, and of 6 at 400 °C.", "forward at 125 °C": {"log10_per_second": {"HSE06": -2.7, "HISS": -4.1, "r²SCAN": -1.0}, "spread_in_decades": 3.1, "rate_over_that_with_D_for_every_moving_H": 3.3}, "forward at 400 °C": {"log10_per_second": {"HSE06": 3.9, "HISS": 3.1, "r²SCAN": 4.9}, "spread_in_decades": 1.8, "rate_over_that_with_D_for_every_moving_H": 2.2}, "reverse at 125 °C": {"log10_per_second": {"HSE06": 9.5, "HISS": 7.8, "r²SCAN": 9.7}, "spread_in_decades": 1.9, "rate_over_that_with_D_for_every_moving_H": 1.9}, "reverse at 400 °C": {"log10_per_second": {"HSE06": 11.1, "HISS": 10.1, "r²SCAN": 11.3}, "spread_in_decades": 1.2, "rate_over_that_with_D_for_every_moving_H": 1.8}}, "electrons_in_HSE06": {"gap of GaN, eV": 3.21, "start": {"iao_charges": {"H264": -0.27, "H265": 0.38, "Ga148": 0.75, "Hf224": 1.5, "Hf223": 1.48, "O247": -0.74}, "localised orbitals over the valence edge of GaN": [{"eV": 3.86, "spin": "both", "filling": 0.0, "largest_shares": {"Hf224": 0.07, "H264": 0.07, "Hf223": 0.06, "Ga148": 0.03}}]}, "top": {"iao_charges": {"H264": -0.16, "H265": 0.2, "Ga148": 0.83, "Hf224": 1.49, "Hf223": 1.48, "O247": -0.77}, "localised orbitals over the valence edge of GaN": [{"eV": 3.43, "spin": "both", "filling": 0.0, "largest_shares": {"H264": 0.16, "Ga148": 0.11, "H265": 0.08, "N121": 0.07}}]}, "end": {"iao_charges": {"H264": -0.09, "H265": 0.16, "Ga148": 0.84, "Hf224": 1.51, "Hf223": 1.48, "O247": -0.8}, "localised orbitals over the valence edge of GaN": [{"eV": 3.25, "spin": "both", "filling": 0.0, "largest_shares": {"H264": 0.21, "Ga148": 0.12, "H265": 0.09, "N121": 0.07}}]}}, "ends_in_HSE06": {"start": [{"atom": "H264", "bonds_angstrom": {"Ga148": 1.757, "Hf224": 2.2, "Hf223": 2.234}, "bond_angles_degrees": [105.6, 122.5, 123.4]}, {"atom": "H265", "bonds_angstrom": {"O247": 0.967}}, {"atom": "Ga148", "bonds_angstrom": {"H264": 1.757, "N133": 1.909, "N121": 1.911, "N130": 1.919}, "bond_angles_degrees": [99.3, 100.3, 108.6, 114.8, 115.4, 115.5]}, {"atom": "Hf224", "bonds_angstrom": {"O229": 1.919, "O159": 2.002, "O160": 2.016, "O247": 2.136, "H264": 2.2, "O219": 2.212}}, {"atom": "Hf223", "bonds_angstrom": {"O176": 1.909, "O151": 2.031, "O235": 2.063, "O152": 2.085, "O219": 2.142, "H264": 2.234}}, {"atom": "O247", "bonds_angstrom": {"H265": 0.967, "Hf224": 2.136, "Hf172": 2.312, "Hf181": 2.33}, "bond_angles_degrees": [87.9, 89.6, 106.8, 107.6, 119.8, 148.3]}], "end": [{"atom": "H264", "bonds_angstrom": {"H265": 0.769, "Hf223": 2.43}, "bond_angles_degrees": [97.0]}, {"atom": "H265", "bonds_angstrom": {"H264": 0.769}}, {"atom": "Ga148", "bonds_angstrom": {"N130": 1.875, "N121": 1.878, "N133": 1.878}, "bond_angles_degrees": [118.5, 120.3, 120.6]}, {"atom": "Hf224", "bonds_angstrom": {"O229": 1.894, "O247": 2.014, "O160": 2.051, "O219": 2.089, "O159": 2.098}}, {"atom": "Hf223", "bonds_angstrom": {"O176": 1.884, "O151": 2.045, "O219": 2.07, "O152": 2.08, "O235": 2.083, "H264": 2.43}}, {"atom": "O247", "bonds_angstrom": {"Hf224": 2.014, "Hf181": 2.146, "Hf172": 2.196}, "bond_angles_degrees": [109.8, 111.4, 138.6]}]}, "near_atoms_in_HSE06_angstrom": {"start": {"H265": [0.09, 0.47, 0.61], "H264": [0.27, -0.95], "O247": [-0.8, 0.35, 0.99], "Hf224": [-1.59, -1.43, 0.11], "O219": [0.12, -2.0, 1.4], "O241": [2.25, 0.92], "Hf223": [1.9, -1.92, 0.22], "O164": [2.64, -0.7], "Hf172": [-0.92, 2.64, 1.23], "O160": [-2.8, -0.07, -0.76], "O235": [2.5, -0.29, 1.33], "Ga148": [0.33, -0.73, -2.7], "Hf181": [-1.04, -0.6, 3.1], "Hf185": [1.79, 1.21, 2.57], "N133": [0.74, 1.09, -3.07], "O199": [-0.48, 1.55, 3.06], "O153": [3.17, 1.51, -0.81], "N130": [-1.46, -1.28, -3.14], "O229": [-2.51, -1.72, 1.77], "O159": [-2.04, -3.21, -0.69], "O186": [-0.13, 3.8], "O151": [1.44, -3.69, -0.67], "O152": [3.68, -1.4, -0.74], "Ga138": [2.59, 1.52, -2.63], "N121": [1.69, -1.99, -3.16], "O232": [-2.85, 2.29, 1.75], "O176": [2.99, -2.96, 1.39], "O209": [-2.84, -0.24, 3.82], "Hf184": [3.63, -1.55, 3.35], "Ga118": [0.73, 1.09, -5.12], "Hf201": [-3.12, -4.29, 0.73], "Hf178": [-0.05, 1.91, 5.07], "Hf261": [-3.71, 1.73, 3.67], "Ga115": [-1.47, -1.25, -5.17], "N103": [0.31, -0.71, -5.72], "Ga106": [1.65, -2.01, -5.17], "O248": [-2.01, 2.06, 5.1], "O205": [-0.3, 0.01, 5.87], "O240": [0.07, 3.94, 5.32], "Hf214": [4.91, 1.02, 5.04], "Hf263": [-2.5, 3.86, 5.98], "O237": [2.47, 1.37, 7.04]}, "top, those over 0.1 Å from the start": {"H265": [0.0, 0.0, 0.0], "H264": [0.35, -0.38, -0.7], "O247": [-0.95, 0.27, 1.13], "Hf224": [-1.7, -1.42, 0.23], "O164": [-1.06, 2.52, -0.7], "Hf172": [-0.91, 2.49, 1.23], "O235": [2.57, -0.34, 1.41], "Ga148": [0.33, -0.69, -2.96], "O229": [-2.64, -1.95, 1.79], "Hf201": [-3.1, -4.27, 0.83]}, "end, those over 0.1 Å from the start": {"H265": [0.82, 0.4, -0.22], "H264": [0.59, -0.15, -0.71], "O247": [-1.2, 0.23, 1.59], "Hf224": [-1.68, -1.37, 0.45], "O219": [0.14, -2.11, 1.16], "O241": [2.1, 0.87], "O164": [-1.12, 2.41, -0.6], "Hf172": [-0.92, 2.39, 1.35], "O235": [2.65, -0.36, 1.38], "Ga148": [0.34, -0.7, -3.04], "Hf181": [-1.08, -0.3, 3.67], "O199": [-0.22, 1.62, 3.27], "O229": [-2.83, -2.13, 1.76], "O186": [1.13, -0.38, 3.64], "O232": [-2.91, 2.4, 1.78], "O209": [-3.05, -0.21, 3.84], "Hf201": [-3.15, -4.19, 0.79], "Hf178": [0.28, 2.17, 5.2], "Hf261": [-3.96, 1.7, 3.52], "O248": [-1.69, 2.24, 5.23], "O205": [-0.25, 0.03, 5.67], "O240": [0.45, 4.14, 5.36], "Hf214": [4.79, 1.04, 5.14], "Hf263": [-2.69, 3.8, 5.95], "O237": [2.79, 1.27, 6.67]}}, "run_times": ["r²SCAN relaxation in our DFT code (263 atoms): 176 s on 16 vCPUs (AMD EPYC).", "r²SCAN single point with a search for lower states in our DFT code, 4 runs (263 to 264 atoms): 182 to 698 s each on 32 vCPUs (AMD EPYC, Intel Xeon).", "sketches of the reaction's routes from a model of springs: 6 s on 2 vCPUs (AMD EPYC).", "searches for saddles and their ends with a learned potential, and not DFT (264 atoms): 34 s on one shared H100.", "r²SCAN single point in our DFT code, 4 runs (264 atoms): 91 to 285 s each on 16 vCPUs (AMD EPYC, Intel Xeon).", "r²SCAN relaxation of a reaction's end in our DFT code, 6 runs (264 atoms): 164 to 351 s each on 16 vCPUs (AMD EPYC, Intel Xeon).", "r²SCAN elastic band in our DFT code (264 atoms): 1,635 s on 32 vCPUs (Intel Xeon).", "HSE06 relaxation in our DFT code (263 atoms): 33 s on one H200.", "HSE06 single point with a search for lower states in our DFT code, 4 runs (263 to 264 atoms): 1,140 to 1,702 s each on 32 vCPUs (AMD EPYC, Intel Xeon).", "HSE06 relaxation of a reaction's end in our DFT code, 2 runs (264 atoms): 837 to 1,050 s each on 32 vCPUs (AMD EPYC 9755, Intel Xeon).", "HSE06 elastic band in our DFT code (264 atoms): 149 s on one H100.", "HISS single point with a search for lower states in our DFT code, 4 runs (263 to 264 atoms): 1,463 to 2,704 s each on 32 vCPUs (AMD EPYC).", "r²SCAN displacements of hydrogen in our DFT code, 3 runs (264 atoms): 1,119 to 1,878 s each on 16 vCPUs (Intel Xeon, Intel Xeon Platinum 8375C, Intel Xeon Platinum 8488C)."]}